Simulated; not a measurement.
{"formula": "CuGaSe2", "space_group": "I-42d", "property": "lattice thermal conductivity", "of": {"temperature_K": 300}, "method": {"name": "the phonons' Boltzmann equation with three-phonon, four-phonon and isotope scattering, and wave-like tunnelling between branches, on forces from r²SCAN", "program": "The DFT code, phono3py 4.13 and FourPhonon 1.3, with our own scripts for the force constants", "known_error": "In our test of r²SCAN near 300 K on 44 crystals that are bonded in three dimensions, it lay typically 13% above single crystals' measured values and 50% above polycrystals', and one in ten was off by a factor of 2."}, "notes": ["The conductivity is a mean over directions, for the perfect lattice as it is at 0 K, whether or not that survives to this temperature.", "The strongest bonds set the cubic forces' share, which says little of a loosely held atom.", "The carriers' medians are weighted by the heat that each mode carries, and that of the free path needn't be the product of the other two. These medians follow whichever modes still carry the heat, so more scattering can raise them.", "Branches are counted from the lowest at each wavevector.", "The phonons' mesh has 1,210 wavevectors, and a listed mode's share of the heat is that of all its equivalent wavevectors together. The modes nearest Γ also stand for the longer waves that the mesh misses, so their shares, and those of the lowest frequencies, depend on the mesh. The four-phonon rates are sampled at random, so the lifetime and share of a mode that is scattered mostly that way can be far off.", "Tunnelling between branches is in the conductivity, and is left out of the shares of the heat and of the medians. Tunnelling isn't calculated again for any figure in grains, with one isotope or without four-phonon scattering.", "The grains' walls are taken to scatter every phonon.", "Wavevectors q are in the reciprocal axes of the conventional cell.", "The remaining notes are on the crystal's structure and ground state.", "r²SCAN puts Cu's and Ag's filled d levels too high, so such a compound's gap is typically 0.6 to 1.1 eV too narrow, and can close."], "caution": "Some of these results are doubtful; see the notes after them.", "structure": {"cell": {"a": 5.608, "c": 11.097}, "sites": [["Cu", "4a", 0, 0, 0], ["Ga", "4b", 0, 0, 0.5], ["Se", "8d", 0.2464, 0.25, 0.125]], "relaxed_in": "r²SCAN", "starting_structure": "a measured one from the Crystallography Open Database"}, "values": {"conductivity_W_per_m_K": 8.3, "conductivity_by_axis_W_per_m_K": {"a": 8.1, "b": 8.1, "c": 8.7}, "isotopically_pure_conductivity_W_per_m_K": 8.4, "conductivity_in_100_nm_grains_W_per_m_K": 3.1, "lattice_thermal_diffusivity_mm2_per_s": 4.6, "isochoric_heat_capacity_MJ_per_m3_K": 1.8, "heat_carriers": {"median_free_path_nm": 280, "median_speed_km_per_s": 2.5, "median_lifetime_ps": 120, "percent_of_heat_capacity_that_carries_half_the_heat": 0.3}, "frequency_below_which_heat_is_carried_cm-1": {"50%": 27, "90%": 73}, "percent_of_heat_by_frequency_cm-1": {"0 to 20": 18, "20 to 30": 37, "30 to 40": 14, "40 to 50": 8, "50 to 60": 7, "60 to 70": 3, "70 to 80": 3, "80 to 90": 2, "90 to 100": 1, "over 100": 5}, "percent_of_heat_by_branch": {"1": 35, "2": 28, "3": 24, "4": 1, "5": 2, "6": 2, "7 to 24": 7}, "modes_that_carry_the_most_heat": [{"branch": 3, "at": "q = (1/11, 0, 0)", "equivalent_wavevectors": 4, "frequency_cm-1": 23, "speed_km_per_s": 4.1, "lifetime_ps": 290, "percent_of_heat": 8.2}, {"branch": 3, "at": "q = (0, 0, 1/5)", "equivalent_wavevectors": 2, "frequency_cm-1": 25, "speed_km_per_s": 4.1, "lifetime_ps": 300, "percent_of_heat": 5.0}, {"branch": 2, "at": "q = (1/11, 0, 1/5)", "equivalent_wavevectors": 8, "frequency_cm-1": 22, "speed_km_per_s": 2.7, "lifetime_ps": 210, "percent_of_heat": 4.6}, {"branch": 1, "at": "q = (1/11, 0, 1/5)", "equivalent_wavevectors": 8, "frequency_cm-1": 15, "speed_km_per_s": 1.8, "lifetime_ps": 400, "percent_of_heat": 4.1}, {"branch": 2, "at": "q = (1/11, 0, 0)", "equivalent_wavevectors": 4, "frequency_cm-1": 15, "speed_km_per_s": 2.7, "lifetime_ps": 320, "percent_of_heat": 4.0}, {"branch": 1, "at": "q = (1/11, 0, 0)", "equivalent_wavevectors": 4, "frequency_cm-1": 15, "speed_km_per_s": 2.7, "lifetime_ps": 320, "percent_of_heat": 4.0}, {"branch": 3, "at": "q = (1/11, 0, 1/5)", "equivalent_wavevectors": 8, "frequency_cm-1": 37, "speed_km_per_s": 4.4, "lifetime_ps": 61, "percent_of_heat": 3.6}, {"branch": 2, "at": "q = (1/11, 1/11, 1/5)", "equivalent_wavevectors": 8, "frequency_cm-1": 21, "speed_km_per_s": 2.1, "lifetime_ps": 240, "percent_of_heat": 3.0}], "heat_capacity_weighted_anharmonic_linewidth_percent_of_frequency": 1.7, "cubic_forces_at_classical_thermal_displacements_percent_of_harmonic": 21, "four_phonon_percent_of_heat_carrying_phonons_scattering": 15, "tunnelling_percent_of_conductivity": 2}, "ground_state": {"method": "r²SCAN", "program": "dft", "energy_above_hull_meV_per_atom": 0, "magnetic_order": "none"}, "notes_on_the_results": {"notes": ["The force constants were fitted to the forces in 140 randomly displaced supercells, without the long-range forces of Born charges, which couldn't be calculated.", "The conductivity would be 19% higher without four-phonon scattering, and 1% lower in the relaxation-time approximation.", "Our own correction for the longest sound waves, which phono3py's mesh samples poorly, gives 19% of the conductivity.", "A separate calculation of its harmonic spectrum, by frozen waves, found no imaginary mode at its own wavevectors."]}, "run_times": {"this_property": ["Drawing of randomly displaced supercells: 1 s on 4 vCPUs (Intel Xeon).", "r²SCAN single point, 54 runs: from 15 s (40 atoms, 2×2×2 k-mesh) to 99 s (40 atoms, 9 k-points) on 16 vCPUs, summing to 36 min.", "r²SCAN single point, 90 runs: from 25 s (24 atoms, 12 k-points) to 2.5 min (32 atoms, 12 k-points) on 4 vCPUs, summing to 2.0 h.", "r²SCAN DFPT permittivity and Born charges with their ground state, 2 runs (8 atoms): 7.2 min (245 k-points, 672-point k-mesh for the field's response in a reduced basis) and 8.6 min (864 k-points, 1,728-point k-mesh for the field's response in a reduced basis) on 16 vCPUs (AMD EPYC).", "phono3py and FourPhonon, phonon Boltzmann transport with three-phonon scattering and randomly sampled four-phonon processes, after a fit of force constants to given forces (8 atoms, 1,210 three-phonon q-points): 3.5 min on 16 vCPUs (AMD EPYC).", "Together these used 23 vCPU-hours."]}}